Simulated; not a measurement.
{"material": "TlTe", "space_group": "I4/mcm (140)", "method": "Plane-wave PAW DFT in our DFT code, on a perfect, fully ordered crystal, which may really be disordered, or stable only at another pressure or temperature. The main method, r²SCAN, relaxed it at 0 K within its space group, and searched its primitive cell for a lower electronic or magnetic state. Its Fermi surface is in r²SCAN, PBEsol, LAK (the meta-GGA of Lebeda, Aschebrock and Kümmel), HSE06 and r²SCAN with spin–orbit coupling, all from that structure and any moments, with no further search. Spin–orbit coupling is left out unless it's named. The interpolated bands were cut into sheets at a row of energies, for a thermal mean at 295 K, and Chambers's formula was summed over the electrons' semiclassical orbits on them, without magnetic breakdown. Except in any section on phonons, the scattering isn't calculated. Every state is assumed to have either the same mean free path λ or the same relaxation time, whose size then cancels from the weak-field Hall coefficient. In r²SCAN, PBEsol, LAK, HSE06 and r²SCAN with spin–orbit coupling the sheets are the program's coarser ones, since the run with the usual ones failed. The Hall tensors for assumed scattering in r²SCAN, PBEsol, LAK, HSE06 and r²SCAN with spin–orbit coupling, at 295 K, and any bands' parts of them, come instead from further runs, in which our own code summed the weak-field limit of Chambers's formula over the sheets' triangles, with no orbits. Those sheets were cut at the usual accuracy.", "definitions": "The Hall tensor R is that of E = (R B) × J, and is negative for electrons. Its mean is a third of its trace. The Hall density is 1/|eR|, from that mean, and counts the carriers only for a single round pocket. ρλ is the resistivity times an equal path, and its mean is that of the mean conductivity. The Hall mobility is the size of the mean R over the mean resistivity, so in an anisotropic metal it mixes directions. It's left out where the anisotropy is extreme, or puts it above the mobility for every choice of axes. The ballistic conductance is per area of the named plane. x lies along a, y in the plane of a and b, and z at right angles to both.", "tests": "Our tests, as shares of a Hall tensor's largest component (or of 0.5e-10 m³/C, if that is more), for assumed scattering: in the main method, finer meshes and sheets moved about 4,000 metals' tensors at 0 K by a median 0.3%, about one in 100 by over 10%, and the worst by 56%. Our own sum over the triangles stands in for the orbits where the usual sheets failed, where ρλ differs over tenfold between directions, or where the tensors at 0 and 295 K lie very far apart. In PBEsol, VASP with BoltzTraP2 repeated 131 cells of up to 8 atoms within a median 2.5% for equal paths and 5% for equal times, though a tenth were over about 20% off, and the worst 73%. The finer settings moved the mean transverse magnetoresistance at 100 T nm by a median 0.3% of itself and up to 20%, where it's over 0.001%. HSE06's k-mesh is twice as coarse as the others', and neither it nor the phonons' meshes were tested.", "lab_check": "Our Hall coefficients missed their lab check, which was fixed beforehand for equal paths. In 15 nonmagnetic compounds at room temperature, two of them silicides and none an aluminide, the main method's differed from the measured ones by a median 59%, with one sign wrong, and 5 of 14 elements' signs were wrong too. For equal times the compounds' differed by 57%, with no sign wrong. With the phonons' own scattering they differed by 39%, with no sign wrong, in the 14 that gave a value. Most of the measurements are of films or were read off figures, and three doubtful ones were left out. Other studies of three of our worst misses, which we looked for only afterwards, differ from those used by up to tenfold and lie nearer to ours, so these figures may overstate our errors up to twofold.", "doubts": ["Dispersion may matter to its structure, and was left out, so any weakly bound layers or chains may lie too far apart.", "Some of these results are doubtful; see the notes after them."], "with_the_phonons'_scattering": "Its phonons weren't calculated, so its stability is unchecked too.", "Hall_coefficient_at_295_K_for_assumed_scattering_1e-10_m3_C": {"r²SCAN": {"equal_mean_free_paths": {"field along a": 17.6, "field along c": 25.7, "mean": 20.3}, "equal_relaxation_times": {"field along a": -4.79, "field along c": 34.1, "mean": 8.16}}, "PBEsol": {"equal_mean_free_paths": {"field along a": 13.6, "field along c": -1.93, "mean": 8.42}, "equal_relaxation_times": {"field along a": -5.94, "field along c": 18.3, "mean": 2.15}}, "LAK": {"equal_mean_free_paths": {"field along a": 17.4, "field along c": 41.9, "mean": 25.6}, "equal_relaxation_times": {"field along a": -6.74, "field along c": 44.0, "mean": 10.2}}, "HSE06": {"equal_mean_free_paths": {"field along a": 17.3, "field along c": 27.8, "mean": 20.8}, "equal_relaxation_times": {"field along a": -7.98, "field along c": 29.0, "mean": 4.36}}, "r²SCAN with spin–orbit coupling": {"equal_mean_free_paths": {"field along a": 6.34, "field along c": 45.1, "mean": 19.3}, "equal_relaxation_times": {"field along a": -12.4, "field along c": 46.6, "mean": 7.27}}}, "its_mean_for_equal_paths": {"sign": "All 5 methods with a value have it positive, though they share that assumption.", "range_across_methods_1e-10_m3_C": 17.2, "as_percent_of_their_mean_size": 91.0}, "from_that_mean": {"r²SCAN": {"sign": "as of holes", "Hall_density_1e22_per_cm3": 0.308, "Hall_density_per_atom": 0.104, "Hall_mobility_for_each_nm_of_path_cm2_V_s": 3.7}, "PBEsol": {"sign": "as of holes", "Hall_density_1e22_per_cm3": 0.741, "Hall_density_per_atom": 0.249, "Hall_mobility_for_each_nm_of_path_cm2_V_s": 1.6}, "LAK": {"sign": "as of holes", "Hall_density_1e22_per_cm3": 0.244, "Hall_density_per_atom": 0.0821, "Hall_mobility_for_each_nm_of_path_cm2_V_s": 4.53}, "HSE06": {"sign": "as of holes", "Hall_density_1e22_per_cm3": 0.3, "Hall_density_per_atom": 0.101, "Hall_mobility_for_each_nm_of_path_cm2_V_s": 3.7}, "r²SCAN with spin–orbit coupling": {"sign": "as of holes", "Hall_density_1e22_per_cm3": 0.324, "Hall_density_per_atom": 0.109, "Hall_mobility_for_each_nm_of_path_cm2_V_s": 3.21}}, "by_band_in_r²SCAN_for_equal_paths": {"about": "The bands near the Fermi level, upwards in energy, but for those with next to no part. Two that a screw axis sticks together on a face of the zone count as one.", "bands": [{"percent_of_the_conductivity": 0.5, "part_of_the_mean_Hall_coefficient_1e-10_m3_C": 1.42}, {"percent_of_the_conductivity": 37.0, "part_of_the_mean_Hall_coefficient_1e-10_m3_C": 31.0}, {"percent_of_the_conductivity": 45.7, "part_of_the_mean_Hall_coefficient_1e-10_m3_C": 0.505}, {"percent_of_the_conductivity": 16.8, "part_of_the_mean_Hall_coefficient_1e-10_m3_C": -12.6}]}, "magnetoresistance": {"about": "The rise of the resistivity in a field, in % and to no finer than 0.001, for equal paths. It depends only on the field times the path. A mean is over fields and currents along x, y and z. These values have no lab check.", "transverse_mean": {"r²SCAN": {"100 T nm": 4.0, "1000 T nm": 61.0}, "PBEsol": {"100 T nm": 4.8, "1000 T nm": 77.0}, "LAK": {"100 T nm": 3.4, "1000 T nm": 52.0}, "HSE06": {"100 T nm": 3.5, "1000 T nm": 55.0}, "r²SCAN with spin–orbit coupling": {"100 T nm": 2.7, "1000 T nm": 49.0}}, "longitudinal_mean": {"r²SCAN": {"100 T nm": 1.9, "1000 T nm": 15.0}, "PBEsol": {"100 T nm": 2.5, "1000 T nm": 22.0}, "LAK": {"100 T nm": 1.7, "1000 T nm": 13.0}, "HSE06": {"100 T nm": 1.7, "1000 T nm": 15.0}, "r²SCAN with spin–orbit coupling": {"100 T nm": 1.4, "1000 T nm": 12.0}}, "in_r²SCAN_at_100_T_nm": {"field along x": {"current along x": 2.6, "current along y": 6.0, "current along z": 4.4}, "field along y": {"current along x": 6.0, "current along y": 2.6, "current along z": 4.4}, "field along z": {"current along x": 1.5, "current along y": 1.5, "current along z": 0.54}}}, "Fermi_surface": {"r²SCAN": {"rho_lambda_1e-16_ohm_m2": {"along a": 128.0, "along c": 25.6, "mean": 54.9}, "mean_speed_1e5_m_s": 5.48, "ballistic_conductance_1e15_S_m2": {"(001)": 0.219, "(100)": 0.0738, "(110)": 0.073, "(101)": 0.202, "(111)": 0.189}}, "PBEsol": {"rho_lambda_1e-16_ohm_m2": {"along a": 107.0, "along c": 26.2, "mean": 52.6}, "mean_speed_1e5_m_s": 4.99, "ballistic_conductance_1e15_S_m2": {"(001)": 0.218, "(100)": 0.0836, "(110)": 0.0832, "(101)": 0.203, "(111)": 0.191}}, "LAK": {"rho_lambda_1e-16_ohm_m2": {"along a": 143.0, "along c": 25.6, "mean": 56.5}, "mean_speed_1e5_m_s": 5.77, "ballistic_conductance_1e15_S_m2": {"(001)": 0.217, "(100)": 0.0681, "(110)": 0.0662, "(101)": 0.2, "(111)": 0.187}}, "HSE06": {"rho_lambda_1e-16_ohm_m2": {"along a": 138.0, "along c": 25.7, "mean": 56.2}, "mean_speed_1e5_m_s": 6.07, "ballistic_conductance_1e15_S_m2": {"(001)": 0.217, "(100)": 0.0691, "(110)": 0.0703, "(101)": 0.2, "(111)": 0.187}}, "r²SCAN with spin–orbit coupling": {"rho_lambda_1e-16_ohm_m2": {"along a": 141.0, "along c": 27.9, "mean": 59.9}, "mean_speed_1e5_m_s": 4.88, "ballistic_conductance_1e15_S_m2": {"(001)": 0.201, "(100)": 0.0675, "(110)": 0.0651, "(101)": 0.185, "(111)": 0.174}}}, "at_0_K": {"Hall_coefficient_1e-10_m3_C": {"r²SCAN": {"equal_mean_free_paths": {"field along a": 2.84, "field along c": 29.3, "mean": 11.7}, "equal_relaxation_times": {"field along a": -25.1, "field along c": 34.8, "mean": -5.16}}, "PBEsol": {"equal_mean_free_paths": {"field along a": -15.0, "field along c": 1.64, "mean": -9.45}, "equal_relaxation_times": {"field along a": -29.2, "field along c": 15.2, "mean": -14.4}}, "LAK": {"equal_mean_free_paths": {"field along a": 14.2, "field along c": 58.1, "mean": 28.8}, "equal_relaxation_times": {"field along a": -20.0, "field along c": 44.6, "mean": 1.51}}, "HSE06": {"equal_mean_free_paths": {"field along a": 13.8, "field along c": 57.2, "mean": 28.3}, "equal_relaxation_times": {"field along a": -20.7, "field along c": 31.0, "mean": -3.47}}, "r²SCAN with spin–orbit coupling": {"equal_mean_free_paths": {"field along a": 15.8, "field along c": 57.1, "mean": 29.5}, "equal_relaxation_times": {"field along a": -14.6, "field along c": 50.1, "mean": 6.98}}}, "largest_change_of_a_component_with_finer_meshes_and_sheets_in_r²SCAN": {"equal_mean_free_paths": {"1e-10_m3_C": 0.69, "percent_of_the_largest_component": 2.3}, "equal_relaxation_times": {"1e-10_m3_C": 1.2, "percent_of_the_largest_component": 3.5}}}, "copper_calculated_likewise": {"Hall_coefficient_at_295_K_1e-10_m3_C": {"with_the_phonons'_scattering": {"r²SCAN": -0.399, "PBEsol": -0.389, "RPBE": -0.477}, "equal_mean_free_paths": {"r²SCAN": -0.357, "PBEsol": -0.358, "LAK": -0.35, "HSE06": -0.375}, "equal_relaxation_times": {"r²SCAN": -0.452, "PBEsol": -0.453, "LAK": -0.444, "HSE06": -0.472}}, "transverse_magnetoresistance_at_100_T_nm_percent": {"r²SCAN": 0.027, "PBEsol": 0.027, "LAK": 0.027, "HSE06": 0.028}}, "structure_in_r²SCAN": {"conventional_cell": {"lengths_A": [13.1738, 13.1738, 6.2069], "angles_deg": [90.0, 90.0, 90.0]}, "primitive_vectors_A": [[-6.5869, 6.5869, 3.1034], [6.5869, -6.5869, 3.1034], [6.5869, 6.5869, -3.1034]], "fractional_sites": [["Tl", 0.2293, 0.0801, 0.3094], ["Tl", 0.7707, 0.9199, 0.6906], ["Tl", 0.0801, 0.7707, 0.8508], ["Tl", 0.9199, 0.2293, 0.1492], ["Tl", 0.7293, 0.4199, 0.1492], ["Tl", 0.2707, 0.5801, 0.8508], ["Tl", 0.5801, 0.7293, 0.3094], ["Tl", 0.4199, 0.2707, 0.6906], ["Te", 0.25, 0.25, 0.0], ["Te", 0.75, 0.75, 0.0], ["Te", 0.5, 0.0, 0.5], ["Te", 0.0, 0.5, 0.5], ["Te", 0.6622, 0.1622, 0.8245], ["Te", 0.3378, 0.8378, 0.1755], ["Te", 0.1622, 0.3378, 0.5], ["Te", 0.8378, 0.6622, 0.5]]}, "notes_on_the_results": {"doubts": ["For a field along at least one axis, the Hall coefficient's sign depends on the scattering.", "In r²SCAN its ρλ differs 5-fold between directions, so a polycrystal's Hall coefficient can lie far from this mean."]}, "run_times": ["r²SCAN relaxation of the crystal, with a search for lower electronic states, in our DFT code (16 atoms): 411 s on 32 vCPUs (AMD EPYC).", "r²SCAN Fermi sheets at 295 K, with their orbits in a magnetic field, in our DFT code, in which at least one calculation stopped for want of memory: 168 s on 16 vCPUs (Intel Xeon).", "r²SCAN Fermi sheets at 295 K, with their orbits in a magnetic field, in our DFT code (16 atoms): 201 s on 16 vCPUs (Intel Xeon).", "r²SCAN Fermi sheets at 0 K, with their orbits in a magnetic field, in our DFT code, 2 runs (16 atoms): 70 to 306 s each on 16 vCPUs (Intel Xeon).", "PBEsol Fermi sheets at 295 K, with their orbits in a magnetic field, in our DFT code, in which at least one calculation stopped for want of memory: 192 s on 16 vCPUs (AMD EPYC 9755).", "PBEsol Fermi sheets at 295 K, with their orbits in a magnetic field, in our DFT code (16 atoms): 136 s on 16 vCPUs (Intel Xeon).", "PBEsol Fermi sheets at 0 K, with their orbits in a magnetic field, in our DFT code (16 atoms): 101 s on 16 vCPUs (AMD EPYC 9755).", "LAK Fermi sheets at 295 K, with their orbits in a magnetic field, in our DFT code, in which at least one calculation stopped for want of memory: 221 s on 16 vCPUs (Intel Xeon).", "LAK Fermi sheets at 295 K, with their orbits in a magnetic field, in our DFT code (16 atoms): 229 s on 16 vCPUs (Intel Xeon).", "LAK Fermi sheets at 0 K, with their orbits in a magnetic field, in our DFT code (16 atoms): 58 s on 16 vCPUs (AMD EPYC).", "HSE06 Fermi sheets at 295 K, with their orbits in a magnetic field, in our DFT code, in which at least one calculation stopped for want of memory: 325 s on 16 vCPUs (AMD EPYC).", "HSE06 Fermi sheets at 295 K, with their orbits in a magnetic field, in our DFT code (16 atoms): 70 s on 16 vCPUs (AMD EPYC).", "HSE06 Fermi sheets at 0 K, with their orbits in a magnetic field, in our DFT code (16 atoms): 197 s on 16 vCPUs (AMD EPYC).", "r²SCAN with spin–orbit coupling Fermi sheets at 295 K, with their orbits in a magnetic field, in our DFT code, in which at least one calculation stopped for want of memory: 284 s on 16 vCPUs (AMD EPYC).", "r²SCAN with spin–orbit coupling Fermi sheets at 295 K, with their orbits in a magnetic field, in our DFT code (16 atoms): 173 s on 16 vCPUs (Intel Xeon).", "r²SCAN with spin–orbit coupling Fermi sheets at 0 K, with their orbits in a magnetic field, in our DFT code (16 atoms): 515 s on 16 vCPUs (Intel Xeon).", "r²SCAN Fermi sheets at 295 K, for the sum over their triangles, in our DFT code (16 atoms): 441 s on 16 vCPUs (Intel Xeon).", "PBEsol Fermi sheets at 295 K, for the sum over their triangles, in our DFT code (16 atoms): 282 s on 16 vCPUs (AMD EPYC).", "LAK Fermi sheets at 295 K, for the sum over their triangles, in our DFT code (16 atoms): 719 s on 16 vCPUs (Intel Xeon).", "HSE06 Fermi sheets at 295 K, for the sum over their triangles, in our DFT code (16 atoms): 661 s on 16 vCPUs (AMD EPYC).", "r²SCAN with spin–orbit coupling Fermi sheets at 295 K, for the sum over their triangles, in our DFT code, in which at least one calculation stopped for want of memory (16 atoms): 451 s on 16 vCPUs (Intel Xeon).", "r²SCAN with spin–orbit coupling Fermi sheets at 295 K, for the sum over their triangles, in our DFT code (16 atoms): 836 s on 32 vCPUs (Intel Xeon)."]}